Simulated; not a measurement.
{"formula": "SrCu2Se2", "space_group": "Pnma", "property": "band gap", "method": {"name": "HSE06, without phonons or spin–orbit coupling, but for the values that name the coupling", "program": "dft", "known_error": "In our tests on 80 compounds of Cu or Ag, HSE06 missed the measured gap by 0.35 eV on average, and was usually too narrow."}, "caution": "The crystal's structure or ground state is in some doubt; see the notes after the results.", "values": {"band_gap_eV": 1.51, "gap_type": "direct", "valence_top_at": "Γ", "conduction_bottom_at": "Γ", "least_direct_gap_eV": 1.51, "band_gap_with_spin_orbit_eV": 1.5}, "structure": {"cell": {"a": 9.628, "b": 4.058, "c": 10.447}, "sites": [["Sr", "4c", 0.2481, 0.25, 0.187], ["Cu", "4c", 0.4329, 0.25, 0.4565], ["Cu", "4c", 0.4468, 0.25, 0.909], ["Se", "4c", 0.0206, 0.25, 0.8187], ["Se", "4c", 0.1754, 0.25, 0.472]], "relaxed_in": "r²SCAN", "starting_structure": "a calculated one from the Open Quantum Materials Database"}, "ground_state": {"method": "r²SCAN", "program": "dft", "energy_above_hull_meV_per_atom": 35, "band_gap_eV": 0.84, "magnetic_order": "none"}, "notes_on_the_results": {"notes": ["The gap with spin–orbit coupling is HSE06's, less the 0.01 eV that the coupling takes from the gap in r²SCAN on this structure.", "The remaining notes are on the crystal's structure and ground state.", "Learned potentials relaxed some other structures of this formula and put them higher, and DFT didn't calculate them, so one may still be lower."]}, "run_times": {"this_property": ["HSE06 single point with band energies (20 atoms, 63 k-points, bands at 3 k-points): 86 s on 32 vCPUs (AMD EPYC).", "r²SCAN+SOC single point with band energies (20 atoms, 40 k-points, with a search for the band edges over many further k-points): 40 s on 16 vCPUs (AMD EPYC).", "Together these used 57 vCPU-minutes.", "Of these, the runs added for a study of the band edges with spin–orbit coupling (methods run: r²SCAN+SOC) used 11 vCPU-minutes.", "A calculation may also rest on runs that weren't added for it."]}}